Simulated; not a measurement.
{"formula": "MoSeS", "space_group": "P6_3mc", "property": "point defect", "of": {"defect": "Se vacancy"}, "method": {"name": "HSE06 supercell at one k-point, with the atoms held where r²SCAN+rVV10 left them after a search in PBEsol, and corrected for its size", "program": "VASP 6.6.1, with our DFT code for the band gap and the permittivities, and pydefect 0.10.1 for the correction", "known_error": "Seven anion vacancies' levels were 0.5 eV from measured ones on average."}, "notes": ["Charges from +2 to −2 were calculated, in a supercell of 54 atoms whose images lie 9.7 Å apart. There, at one mean-value k-point, away from Γ, VASP relaxed nine defect structures with PBEsol, and then, with r²SCAN+rVV10, the best at each charge that the defect held. A relaxation stops, often at its first step in the second functional, once it is predicted to gain under 4 meV more in the first or 8 meV in the second, and that gain is counted. One that runs out of steps may have up to 50 meV left. The size correction (after Kumagai and Oba) uses a static permittivity of 6.4 to 15.8 by axis."], "caution": "The crystal's structure or ground state is in some doubt; see the notes after the results.", "values": {"host_band_gap_eV": 1.36, "stable_charges": [0, -1], "transition_levels": [{"charges": "0/-1", "above_valence_band_eV": 0.83, "below_conduction_band_eV": 0.53}]}, "structure": {"cell": {"a": 3.238, "c": 12.733}, "sites": [["Mo", "2b", "1/3", "2/3", 0], ["Se", "2b", "1/3", "2/3", 0.367], ["S", "2b", "1/3", "2/3", 0.6195]], "relaxed_in": "r²SCAN+rVV10", "starting_structure": "a calculated one from the Open Quantum Materials Database"}, "ground_state": {"method": "r²SCAN+rVV10", "program": "our DFT code", "energy_above_hull_meV_per_atom": 6, "magnetic_order": "none"}, "notes_on_the_results": {"notes": ["VASP then ran HSE06 on three of the defect's structures and on the perfect cell, with the atoms held. Those are the states that were stable in r²SCAN or might become so, and the hybrid hasn't tested any other charge. The valence-band top is the perfect cell's highest level, moved by r²SCAN's step from its k-point to the true top, and the gap of 1.4 eV is HSE06's by our DFT code.", "As the Fermi level rises through the gap, the defect's charge goes from 0 to −1. (0/−1) lies 0.83 eV above the valence-band top and 0.53 eV below the conduction-band bottom. No positive state was found to be stable in the gap.", "Counting from the valence-band top, the study from r²SCAN+rVV10's energies, in the same gap, has (0/−1) at 0.88 eV.", "At a charge of 0, its 3 nearest Mo (at first 2.52 Å away) move about 0.05 Å inwards. At a charge of −1, with one unpaired electron and 85% of the atoms' spin on three Mo, its 3 nearest Mo (at first 2.52 Å away) move by under 0.05 Å on average.", "The remaining notes are on the crystal's structure and ground state.", "At its size, the gap in r²SCAN+rVV10 is typically 20 to 40% too narrow, by our tests, and can be under half the real one."]}, "run_times": {"this_property": ["Our DFT code, r²SCAN single point, 2 runs (6 atoms): 5 s (98 k-points) and 7 s (432 k-points) on 4 vCPUs (AMD EPYC).", "Our DFT code, r²SCAN single point with band energies, 4 runs (6 atoms): from 6 s (243 k-points, bands at 4 k-points) to 13 s (300 k-points, bands at 124 k-points) on 4 vCPUs (AMD EPYC), summing to 35 s.", "Our DFT code, HSE06 single point with band energies (6 atoms, 243 k-points, bands at 1 k-point): 30 s on 16 vCPUs (AMD EPYC).", "Our DFT code, HSE06 single point (6 atoms, 243 k-points): 23 s on 16 vCPUs (AMD EPYC).", "Our DFT code, r²SCAN DFPT Γ-point phonons, permittivity and Born charges with their ground state (6 atoms, 243 k-points, further k-points of its own for the field's response): 23 s on 16 vCPUs (AMD EPYC).", "pydefect, finite-size charge corrections, 11 runs: 2 to 3 s each on 4 vCPUs, summing to 24 s.", "Its runs, timed or not, include those on the perfect crystal, and the semilocal search for the defect's structures."]}}